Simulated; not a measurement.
{"formula": "Mg6Ir2Au", "space_group": "P-3m1", "property": "electric field gradients and quadrupole couplings", "method": {"name": "r²SCAN", "program": "dft", "known_error": "These runs use's own PAW data, which differ from the ground state's."}, "notes": ["The gradients are for atoms at rest. Vzz is the tensor's principal value of largest size. A coupling is the size of eQVzz/h, for the isotope's tabulated quadrupole moment Q (Stone, IAEA, INDC(NDS)-0833, 2021). A site's number counts its element's sites in the structure's order.", "Spin–orbit coupling is left out, which can move the gradients at and beside Ir and Au. In our tests it moved some heavy elements' by next to nothing, and Bi's in Bi₂Se₃ by over half."], "caution": "Some of these results are doubtful; see the notes after them.", "structure": {"cell": {"a": 4.547, "c": 8.496}, "sites": [["Mg", "2c", 0, 0, 0.306], ["Mg", "2d", "1/3", "2/3", 0.0964], ["Mg", "2d", "1/3", "2/3", 0.4356], ["Ir", "2d", "1/3", "2/3", 0.7557], ["Au", "1a", 0, 0, 0]], "relaxed_in": "r²SCAN", "starting_structure": "a calculated one from the Alexandria database"}, "values": {"sites": {"Mg1": {"Vzz_1e21_V_per_m2": 1.54, "asymmetry": 0.0, "isotope": "25Mg", "quadrupole_coupling_size_MHz": 7.42, "highest_NQR_line_MHz": 2.23}, "Mg2": {"Vzz_1e21_V_per_m2": 0.5, "asymmetry": 0.0, "isotope": "25Mg", "quadrupole_coupling_size_MHz": 2.41, "highest_NQR_line_MHz": 0.723}, "Mg3": {"Vzz_1e21_V_per_m2": -1.36, "asymmetry": 0.0, "isotope": "25Mg", "quadrupole_coupling_size_MHz": 6.54, "highest_NQR_line_MHz": 1.96}, "Ir": {"Vzz_1e21_V_per_m2": -2.54, "asymmetry": 0.0, "isotope": "191Ir", "quadrupole_coupling_size_MHz": 50.1, "highest_NQR_line_MHz": 25.1}, "Au": {"Vzz_1e21_V_per_m2": 2.56, "asymmetry": 0.0, "Vzz_axis": "along c (towards a neighbouring Mg)", "isotope": "197Au", "quadrupole_coupling_size_MHz": 33.8, "highest_NQR_line_MHz": 16.9}}}, "ground_state": {"method": "r²SCAN", "program": "dft", "energy_above_hull_meV_per_atom": 59, "magnetic_order": "none"}, "notes_on_the_results": {"notes": ["At Au, a coarser mesh of k-points changes the gradient by 19%.", "By Löwdin's projections in the DFT code, Au's d orbitals hold 9.82 electrons, and dxy + dx²−y² − (dxz + dyz)/2 − dz² is 0.00, with z along the axis of Vzz. These counts move charge from anions to cations, so they compare only between sites with like neighbours, and to about 0.03 electron. A positive imbalance makes Vzz more positive, but uneven p orbitals, which aren't counted, often outweigh it.", "The gradient at Au is less sure than the known error says. Those of linear gold(I) were 11 to 38% too small, and those of square-planar gold(III) up to 1.9 mm/s off, most of all where the measured one is near zero.", "The gradient at Ir is less sure than the known error says.", "At Mg1, Mg2, Mg3 and Ir, a coarser mesh of k-points may change the gradient by up to a quarter, or by 0.04 × 10²¹ V/m² where it is small."]}, "run_times": {"this_property": ["r²SCAN single point with electric field gradients (9 atoms, 3,087 k-points): 2.1 min on 4 vCPUs (Intel Xeon).", "r²SCAN single point with electric field gradients on a coarser k-mesh as a check (9 atoms, 1,536 k-points): 78 s on 4 vCPUs (Intel Xeon).", "r²SCAN single point (9 atoms, 726 k-points): 18 s on 4 vCPUs (AMD EPYC).", "Together these used 15 vCPU-minutes."]}}